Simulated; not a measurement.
{"property": "capture of carriers at a defect's level", "host": "β-Ga₂O₃", "formula": "Ga2O3", "space_group": "C2/m", "defect": "Cl on a site of O next to S on a site of O", "symbol": "Cl_O–S_O", "level": "(+3/+2)", "lies_on": "site 1 of O's 3 kinds (3 Ga at a mean 1.91 Å in the crystal) and site 1 of O's 3 kinds (3 Ga at a mean 1.91 Å in the crystal)", "series": ["Capture at the levels of Cl_O–S_O in β-Ga₂O₃", "Capture at the (+3/+2) level of Cl_O in β-Ga₂O₃, alone and with a neighbouring defect", "Capture at the (+3/+2) level of S_O in β-Ga₂O₃, alone and with a neighbouring defect"], "method": "Every value is calculated by DFT, and not measured, in our plane-wave PAW DFT code. Each is under its method's name: the screened hybrid HSE06; DD-r²SCAN, which is r²SCAN with a share of 1/ε∞ = 0.265 of unscreened exact exchange; the middle-range hybrid HISS; or plain r²SCAN, whose gap is too narrow. The cell has 170 sites, on r²SCAN's lattice, with one mean-value k-point and smooth cutoffs centred on 510 eV (HSE06 and HISS) and 540 eV (DD-r²SCAN and r²SCAN). Each charge's start came from a search of many sites, shapes and spins in r²SCAN and HSE06, on an earlier build. HSE06 relaxed those starts. To find two states that a downhill path joins, one charge's structure is then given the other charge and relaxed. Each method relaxed both states at those spins, and followed each along the line through the minima, with closed shells kept unpolarised. Lower electronic states were searched for at both minima's structures, and not at the other points. The points take a looser SCF tolerance than the default, which moved a test's energy by under 0.2 meV. Where the carrier leaves its orbital on the defect, the difference of the two curves is extended as a straight line. Levels have Kumagai and Oba's correction (Phys. Rev. B 89, 195205), and count from that method's own band edges. The ions beyond the cell are added, as a second vibration that a point charge displaces, to the relaxation energies, Huang–Rhys factors, light, barriers and cross-sections. Cross-sections follow Alkauskas, Yan and Van de Walle (Phys. Rev. B 90, 075202), on each method's anharmonic curves. All take HSE06's electron–phonon coupling with the bands within 26 meV of the edge, uncorrected for the cell's charge, and a point charge's Sommerfeld factor at HSE06's harmonic mean mass. That analysis is by our own code. There is no spin–orbit coupling, dispersion term, vibrational entropy or narrowing of the gap by vibrations.", "lab_check": {"result": "This kind missed most of the marks that were set before it was compared with measurements. Only its levels passed. The figures are HSE06's, mostly for Si, Ge and GaN, and no gate oxide or silicon nitride was checked.", "levels": "Passed in HSE06 and DD-r²SCAN, and missed in the other two. 55 of 57 were found, and missed by 0.13 eV on average (10% of the gap), and by up to 0.67. DD-r²SCAN's missed by 0.13, HISS's by 0.18 and r²SCAN's by 0.28. Differences within a host missed by 0.14 eV, which is 90% of their mean size, though those over 0.2 eV had the right sign in 93% of pairs. The only three in oxides (Ga₂O₃ and ZnO) were all about 0.4 eV too shallow (34 to 71% of their depth). HSE06's gaps of GaN and AlN are 8% too narrow, and the other hybrids' 5 to 16% too wide. Oxides' gaps may be further off.", "relaxation_energies": "Missed. 20 were too large by 0.17 eV on average (53% of the measured mean), as an offset and not a factor, and the other hybrids' were larger still. In GaN about 0.07 eV of that comes from how the measured ones are defined. Changes within a host were good to 28%, and those over 0.1 eV had the right sign in 96% of pairs. Ten phonon energies were 37% too low, largely as they leave out the ions beyond the cell.", "light": "Missed. All 16 energies were too low, by 0.45 eV on average (17%; DD-r²SCAN's missed by 12% and HISS's by 11%) and by up to 1.3 in ZnO, though changes over 0.2 eV within a host all had the right sign. Ten widths in GaN were within 11% on average, but their order was unreliable.", "cross_sections": "Missed badly. 30 of 44 got a value. The 16 that release under three times their relaxation energy were off by a median factor of 10, and by up to 10⁵. The other 14 were off by a median factor of about 6,000, and by up to 10¹⁰ or more, nearly all too low, as were all 7 at attractive centres.", "barriers": "Missed. The cross-sections' own had a value for only 11, which missed by 0.02 eV on average, or as much as their size. Of the 16 classical barriers on the curves, 8 were under 0.1 eV, and the rest were 0.12 to 2.3 eV. So a high barrier or a small cross-section here doesn't show that the real capture is slow."}, "known_error": "A random sample, of 69 levels of 25 defects, was repeated in HSE06 in a cell about twice as large, at one k-point. In gaps over 2 eV the levels moved by 0.3% of the gap on average, the relaxation energies by 1.5% of their mean and the barriers by 5% of theirs. In narrower gaps those were 1.3%, 7% and 27%, the last mostly in a few cases. Cross-sections typically moved under twofold, but at worst by over 10⁵ (in Ge). By the later, fuller set of those repeats, about one in nine distances between the minima, and one in seven Huang–Rhys factors, moved by 10% or more. Searching 26 crossings in all coordinates changed their barriers by about 20% of their mean, and lowered 5 by over 0.1 eV. In a small cell, VASP's HSE06 repeated 172 sums of the two relaxation energies to 0.3% of their mean in the wider gaps, and to 0.5% in the narrower. In one more it ended in another electronic state, and was 55% higher. A barrier that rests on an extended curve is rough. Searching 61 defects again, with three times the random moves, found a lower state at 7 of their 183 stable charges (4%).", "definitions": "Q is the mass-weighted distance along the straight line from the higher charge's minimum (x = 0) to the lower's (x = 1). A charge's relaxation energy is its energy at the other's structure above its own minimum. Its phonon energy is from the cell's curvature along Q about that minimum, and its Huang–Rhys factor counts the phonons in its relaxation. A barrier on the curves is the least classical energy at which the two states meet, with the carrier at its band's edge. Tunnelling or a crossing off the line can make a real activation energy far lower, and a repulsive centre's field adds to it. Marcus's is (released − λ)²/4λ, for the mean relaxation energy λ, where the two are within twofold. A capture is inverted if it releases more than the final charge's relaxation energy. Light's energies are vertical ones, between the level and that band's edge. They're given where they lie in the gap and both charges keep the carrier on the defect, and don't show that it glows. A width is at half height, for a Gaussian. It takes one vibration along the line for all those in the cell, and so is narrower than they would give wherever soft and stiff ones both take part. A cross-section is for direct capture by many phonons alone, into one final structure, and is the coefficient over √(3kT/m), with the density-of-states mass. It leaves out capture through excited or hydrogen-like states, other vibrations, Auger capture and light, so a real one can be far larger. The carrier is taken to be in its band, though many oxides trap holes by themselves. A host's atom between the sites, with an empty site beside it, has sometimes just swung aside by about 1 Å, with its bonds whole. A small v is a vacancy.", "notes_with_values_in_HSE06_unless_they_name_another_method": ["In this host HSE06 traps a hole with no defect, about 0.24 eV from its band's edge. So a defect binds one only by as much as its level is deeper than that.", "Some of these results are doubtful; see the notes after them."], "band_gap_eV": {"HSE06": 4.21, "DD-r²SCAN": 5.54, "HISS": 5.39, "r²SCAN": 3.02}, "level_above_valence_band_eV": {"HSE06": 1.91, "DD-r²SCAN": 2.52, "HISS": 2.64, "r²SCAN": 0.77}, "distance_between_the_minima_u½Å": {"HSE06": 4.2, "DD-r²SCAN": 4.45, "HISS": 4.83, "r²SCAN": 4.35}, "longest_move_of_an_atom_Å": {"HSE06": 0.63, "DD-r²SCAN": 0.66, "HISS": 0.69, "r²SCAN": 0.64}, "part_of_each_relaxation_energy_from_ions_beyond_the_cell_eV": 0.3, "states": [{"charge": 3, "net_spin_μB": 0, "structure_in_HSE06": "One Cl lies 0.34 Å from a 3-fold site of O, with 3 Ga at 2.27 to 2.42 Å and 5 O at 2.83 to 2.93 Å. One S lies 0.71 Å from a 3-fold site of O, with 1 O at 1.67 Å and 2 Ga at 2.25 to 2.37 Å. Those two atoms are 3.28 Å apart. Of the host's other atoms, these have drawn apart: Ga–O from 1.94 to 2.87 Å.", "relaxation_energy_eV": {"HSE06": 2.69, "DD-r²SCAN": 2.99, "HISS": 3.38, "r²SCAN": 1.85}, "phonon_energy_meV": {"HSE06": 62, "DD-r²SCAN": 64, "HISS": 67, "r²SCAN": 62}, "Huang_Rhys_factor": {"HSE06": 42.0, "DD-r²SCAN": 46.0, "HISS": 50.0, "r²SCAN": 29.0}}, {"charge": 2, "net_spin_μB": 1, "structure_in_HSE06": "One Cl lies 0.34 Å from a 3-fold site of O, with 3 Ga at 2.27 to 2.44 Å and 5 O at 2.86 to 2.92 Å. One S lies 0.52 Å from a 3-fold site of O, with 3 Ga at 2.22 to 2.56 Å and 3 O at 2.49 to 2.87 Å. Those two atoms are 3.17 Å apart.", "relaxation_is_a_rough_one_from_an_extended_curve_in": "HSE06, DD-r²SCAN, HISS and r²SCAN", "relaxation_energy_eV": {"HSE06": 2.45, "DD-r²SCAN": 2.72, "HISS": 2.79, "r²SCAN": 2.42}, "phonon_energy_meV": {"HSE06": 35, "DD-r²SCAN": 34, "HISS": 33, "r²SCAN": 32}, "Huang_Rhys_factor": {"HSE06": 66.0, "DD-r²SCAN": 75.0, "HISS": 79.0, "r²SCAN": 70.0}}], "electron_capture": {"reaction": "Cl_O–S_O(+3) + e⁻ → Cl_O–S_O(+2)", "centre": "attractive", "energy_released_eV": {"HSE06": 2.3, "DD-r²SCAN": 3.02, "HISS": 2.75, "r²SCAN": 2.25}, "barrier_rests_on_an_extended_curve_in": "HSE06, DD-r²SCAN, HISS and r²SCAN", "barrier_on_the_curves_eV": {"HSE06": 0.0, "DD-r²SCAN": 0.02, "HISS": 0.0, "r²SCAN": 0.01}, "Marcus's_barrier_eV": {"HSE06": 0.01, "DD-r²SCAN": 0.0, "HISS": 0.01, "r²SCAN": 0.0}, "direct_multiphonon_cross_section_at_300_K_cm²": {"HSE06": 1.6e-14, "DD-r²SCAN": 1.2e-14, "HISS": 2.3e-14, "r²SCAN": 1.7e-14}, "its_range_among_the_hybrids_in_decades": 0.3, "in_HSE06": {"coupling_eV_per_u½Å": 0.0067, "coupling_taken_at": "Cl_O–S_O(+2)", "Sommerfeld_factor_at_300_K": 23.0, "coefficient_at_300_K_cm³_per_s": 3.6e-07, "cross_section_cm²": {"150 K": 3.5e-14, "450 K": 9.8e-15}, "its_activation_energy_near_300_K_eV": -0.03}}, "hole_capture": {"reaction": "Cl_O–S_O(+2) + h⁺ → Cl_O–S_O(+3)", "centre": "repulsive", "energy_released_eV": {"HSE06": 1.91, "DD-r²SCAN": 2.52, "HISS": 2.64, "r²SCAN": 0.77}, "barrier_on_the_curves_eV": {"DD-r²SCAN": 0.05, "HISS": 0.09}, "Marcus's_barrier_eV": {"HSE06": 0.04, "DD-r²SCAN": 0.01, "HISS": 0.02, "r²SCAN": 0.22}, "doubts_on_the_cross_section": "In DD-r²SCAN and HISS the curves cross close to the minimum at which the coupling was taken, where a coupling that is linear in the move vanishes, so the cross-section may be off tenfold or more, mostly by being too small. A point charge overstates the repulsion of so heavy or weakly screened a carrier.", "direct_multiphonon_cross_section_at_300_K_cm²": {"HSE06": 3.4e-24, "DD-r²SCAN": 1.9e-23, "HISS": 9e-24, "r²SCAN": "under 1e-24"}, "its_range_among_the_hybrids_in_decades": 0.7, "in_HSE06": {"coupling_eV_per_u½Å": 0.15, "coupling_taken_at": "Cl_O–S_O(+2)", "Sommerfeld_factor_at_300_K": 2.8e-09, "coefficient_at_300_K_cm³_per_s": 2.1e-17, "cross_section_cm²": {"150 K": "under 1e-24", "450 K": 1.5e-22}, "its_activation_energy_near_300_K_eV": 0.26}}, "agreement_between_methods": {"the_level_lies": {"in the gap's lower half": "HSE06, DD-r²SCAN, HISS and r²SCAN"}, "the_lower_barrier_on_the_curves_is": {"the electron's": "HSE06, HISS and r²SCAN", "neither, within 0.05 eV or both too high": "DD-r²SCAN"}, "the_electron's_capture_is": {"not inverted": "HSE06, HISS and r²SCAN", "inverted": "DD-r²SCAN"}, "the_hole's_capture_is": {"not inverted": "HSE06, DD-r²SCAN, HISS and r²SCAN"}, "range_of_λ_among_the_hybrids_as_percent_of_its_mean": 18}, "atoms_in_HSE06": {"orbital_that_takes_the_carrier": "By Löwdin's projections at x = 0.5 and one k-point, which can make like atoms differ, it has 45% on S1 (mostly p) and 30% on O1 (mostly p), and 2% on the half of the atoms that is furthest from the defect.", "bonds_and_near_distances_that_change_most_Å_from_+3_to_+2": ["O1–S1 1.669 → 2.487", "Ga7–O1 2.868 → 2.071", "Ga5–S1 2.821 → 2.557", "Ga6–O1 2.245 → 2.013", "Ga7–O3 1.916 → 2.056", "O2–Ga6 1.961 → 2.039"], "columns": "atom | place at x = 0, in Å from the defect's middle | move to x = 1, in Å | moments at x = 0 and 1, in μB | Bader charges likewise", "nearest_atoms": ["Cl1 | -0.15 1.63 0.06 | 0.00 0.03 -0.01 | 0.00 0.02 | -0.63 -0.63", "S1 | 0.15 -1.63 -0.06 | -0.13 0.13 0.11 | 0.00 0.48 | 0.01 -0.66", "O1 | 1.51 -2.45 -0.58 | 0.39 -0.36 -0.34 | 0.00 0.29 | -1.24 -1.18", "Ga1 | -1.03 -1.43 -1.96 | 0.02 0.01 0.05 | 0.00 0.01 | 1.88 1.87", "Ga2 | -1.07 1.67 -2.02 | -0.01 0.01 -0.01 | 0.00 0.00 | 1.94 1.94", "Ga3 | -0.82 -3.10 1.53 | 0.00 0.00 -0.01 | 0.00 0.01 | 1.97 1.97", "Ga4 | -0.84 3.38 1.58 | -0.01 0.00 0.00 | 0.00 0.00 | 2.02 2.02", "Ga5 | -0.88 0.17 1.85 | 0.00 -0.04 -0.05 | 0.00 0.04 | 1.97 1.95", "Ga6 | 2.36 -1.24 -2.27 | 0.00 -0.09 0.06 | 0.00 0.00 | 2.05 2.06", "Ga7 | 2.35 -4.56 -2.33 | -0.06 0.14 0.17 | 0.00 0.01 | 2.02 2.05", "O2 | 2.51 0.17 -3.62 | 0.00 -0.02 0.02 | 0.00 0.00 | -1.35 -1.34", "O3 | 2.49 -5.98 -3.61 | -0.01 0.05 0.06 | 0.00 0.00 | -1.35 -1.34"]}, "curves_in_HSE06": {"columns": "x | Q in u½Å | the cell's energy in eV above its own minimum, of Cl_O–S_O(+3) | of Cl_O–S_O(+2). Brackets mark a point that the curve leaves out, as one charge's electrons are changing their state there or before it, and a dash one that wasn't obtained.", "points": ["-0.43 | -1.81 | 2.665 | –", "-0.34 | -1.44 | 1.453 | (3.614)", "-0.24 | -1.03 | 0.638 | (2.791)", "-0.16 | -0.67 | 0.239 | (2.374)", "0.00 | 0.00 | 0.000 | (1.968)", "0.17 | 0.70 | 0.171 | 1.468", "0.33 | 1.40 | 0.562 | 0.945", "0.50 | 2.10 | 1.047 | 0.527", "0.67 | 2.80 | 1.547 | 0.235", "0.83 | 3.50 | 2.006 | 0.061", "1.00 | 4.20 | 2.397 | 0.000", "1.26 | 5.28 | (2.905) | 0.190", "1.44 | 6.03 | (3.412) | 0.681", "1.58 | 6.65 | – | 1.474", "1.71 | 7.20 | – | 2.674"]}, "host_crystal": {"primitive_cell_Å": ["0.0000 3.0398 0.0000", "-1.3888 0.0000 5.6410", "6.1283 -1.5199 0.0022"], "supercell_matrix": [[-2, -2, -1], [-4, 1, 0], [1, -1, -2]], "nearest_image_Å": 12.6, "means_over_directions_in_r²SCAN": {"optical_permittivity": 3.78, "static_permittivity": 11.0, "mean_longitudinal_optical_phonon_meV": 80}, "masses_of_one_band_and_valley_in_HSE06": {"electron": {"density_of_states": 0.27, "harmonic_mean": 0.27}, "hole": {"density_of_states": 3.7, "harmonic_mean": 3.6}}}, "notes_on_the_results": {"notes_with_values_in_HSE06_unless_they_name_another_method": ["At the other charge's structure Cl_O–S_O(+3) has a lower electronic state than the one whose values are given: by 0.24 eV in HSE06 (net spin 2 μB), 0.30 eV in DD-r²SCAN (net spin 0 μB), 0.47 eV in HISS (net spin 2 μB) and 0.19 eV in r²SCAN (net spin 2 μB).", "Cl_O–S_O(+2) is never the lowest charge (a negative U), by at least 0.56 eV: +3 and +1 are equal at 1.35 eV from the valence band's edge.", "In the search for starts this pair at +3 and +2 lay above its separated parts at every Fermi level, so there it isn't bound, and would last only while they can't move.", "In HSE06, DD-r²SCAN, HISS and r²SCAN an atom moves by over 0.6 Å, so one straight vibration describes the change only roughly.", "In r²SCAN the relaxation energy of Cl_O–S_O(+3) is from a calculated point that the curves leave out, where the carrier has partly spread. The extended curve passes above it, at 2.32 eV, since the spreading lowers that point and the extension can overshoot."]}, "run_times": ["HSE06 relaxation and search for lower electronic states in our DFT code, 3 runs (170 atoms): 25 to 34 s each on one H100.", "HSE06 in our DFT code: both charges' relaxations, the points of both curves, and the searches for lower electronic states (170 atoms): 340 s on one H100.", "HSE06 relaxation of the perfect supercell, and band edges in the primitive cell, in our DFT code (170 atoms): 19 s on one H200.", "HSE06 electron–phonon couplings with the band edges in our DFT code (170 atoms): 189 s on one H100.", "DD-r²SCAN in our DFT code: both charges' relaxations, the points of both curves, and the searches for lower electronic states (170 atoms): 315 s on one H100.", "DD-r²SCAN relaxation of the perfect supercell, and band edges in the primitive cell, in our DFT code (170 atoms): 17 s on one H200.", "HISS in our DFT code: both charges' relaxations, the points of both curves, and the searches for lower electronic states (170 atoms): 408 s on one H100.", "HISS relaxation of the perfect supercell, and band edges in the primitive cell, in our DFT code (170 atoms): 51 s on one H200.", "r²SCAN in our DFT code: both charges' relaxations, the points of both curves, and the searches for lower electronic states (170 atoms): 1,439 s on 32 vCPUs (AMD EPYC 9755).", "r²SCAN relaxation of the perfect supercell, and band edges in the primitive cell, in our DFT code (170 atoms): 20 s on 32 vCPUs (AMD EPYC)."]}